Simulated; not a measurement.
{"material": "amorphous Si₅₃Al₂₉Ca₁₃Ti₅ oxide", "family": "silicate glasses and oxynitrides", "design": {"base": "Si", "second": "Al", "second_percent": 29, "third": "Ti", "third_percent": 5, "fourth": "Ca", "fourth_percent": 13, "nitrogen": 0}, "nominal_atomic_percent": {"Al": 10.64, "Ca": 4.77, "O": 63.3, "Si": 19.45, "Ti": 1.83}, "method": "One cell of this glass, which learned potentials quenched from the melt and DFT then relaxed. One cell's values scatter about the glass's. Springs kept the hot anions from pairing. So fast a quench leaves more disorder than a real glass has, and the composition may really crystallise or unmix. VASP then calculated the cells in r²SCAN+rVV10 at one k-point, without spin. A cell counts as relaxed if no force is over 0.15 eV/Å. A learned potential proposes how the ions follow a strain or a field, and directions in which it slides are pinned. That can leave one cell's modulus a fifth too high. The moduli are Voigt's averages, an upper bound. Neighbours are counted within 1.32 times the cation's usual distance to its three nearest anions, and their means are over the cations. The mean bond length averages each kind of bond's median. The formation energy is from the elements' crystals and molecules, whose runs had their own cutoff and k-meshes, with no correction. The electrons' responses are plain r²SCAN's. The spectrum is of independent electrons on a finer mesh, with the empty bands raised by HSE06's shift. Tauc's line is fitted where α is 30,000 to 200,000 per cm, and no gap is given where it ends well below the cells' lowest transitions. The index is at 633 nm, from ε∞ in a finite field, with that spectrum's dispersion.", "check_against_measurements": {"summary": "Against measurements on dense films and bulk glasses of oxides and oxynitrides, this method's mean error, and its root-mean-square error in a change, were: density 1% low and 5% (45 cases); Young's modulus 18% low and 21% (29 cases); index 1% high and 3% (34 cases); dielectric constant κ 3% low and 37% (76 cases); Tauc gap 13% low and 23% (31 cases, and 1 with no value). Over amorphous materials of all sorts, they were 1% high and 2% for 50 bond lengths, and 1% high and 13% for 53 coordination numbers. No formation energy or thermal conductivity was compared.", "properties": {"density": {"bar": "met", "least_change_taken_as_resolved": "12%"}, "Young's modulus": {"bar": "missed, with an error in a change of 21% (23% among films), against a bar of 11% and 64% for predicting no change", "least_change_taken_as_resolved": "26%"}, "refractive index": {"bar": "missed, with an error in a change of 4.1% among films, against a bar of 3.5% and 19% for predicting no change", "least_change_taken_as_resolved": "7%"}, "dielectric constant κ": {"bar": "missed, with an error in a change of 37% (45% among films), against a bar of 15% and 90% for predicting no change", "least_change_taken_as_resolved": "45%"}, "Tauc gap": {"bar": "missed, with an error in a change of 23%, against a bar of 9% and 39% for predicting no change", "least_change_taken_as_resolved": "26%"}, "mean bond length": {"bar": "missed, with an error in a change of 2.7% among films, against a bar of 2% and 22% for predicting no change", "least_change_taken_as_resolved": "4%"}, "mean coordination number": {"bar": "missed, with an error in a change of 13% (15% among films), against a bar of 10% and 69% for predicting no change", "least_change_taken_as_resolved": "17%"}}}, "atoms_in_the_cell": {"Al": 10, "Ca": 5, "O": 62, "Si": 19, "Ti": 2}, "density_g_per_cm3": 2.701, "youngs_modulus_gpa": 79.415, "mean_coordination": 4.5, "mean_bond_length_angstrom": 1.868, "formation_energy_ev_per_atom": -3.116, "bulk_modulus_gpa": 52.264, "shear_modulus_gpa": 31.849, "failures": [], "structure_from_the_learned_potential": {"cubic_cell_side_angstrom": 10.886, "positions_angstrom": {"Al": [[5.772, 3.135, 4.371], [4.237, 9.033, 10.665], [9.939, 8.539, 4.309], [9.202, 9.931, 1.796], [7.17, 5.28, 2.61], [2.188, 0.364, 9.889], [10.33, 7.181, 9.603], [0.339, 7.843, 1.633], [4.245, 0.706, 1.432], [3.567, 4.55, 7.059]], "Ca": [[6.452, 8.804, 2.628], [2.663, 6.321, 9.888], [6.585, 7.749, 8.906], [1.171, 0.214, 6.648], [3.526, 8.074, 5.613]], "O": [[10.143, 7.667, 0.356], [3.553, 0.236, 3.02], [4.28, 4.989, 0.65], [2.033, 9.073, 6.912], [7.968, 4.202, 1.49], [6.912, 2.315, 3.411], [3.824, 6.805, 3.353], [5.186, 7.639, 7.099], [10.217, 3.013, 0.477], [1.933, 3.951, 0.44], [7.877, 1.781, 7.56], [10.787, 7.223, 3.334], [6.528, 5.494, 10.18], [3.629, 5.318, 5.414], [3.704, 0.463, 5.867], [1.361, 1.406, 0.102], [0.947, 7.577, 8.821], [2.844, 0.856, 8.325], [9.592, 10.316, 7.08], [7.438, 8.778, 6.819], [10.478, 5.006, 2.066], [3.987, 2.412, 1.261], [2.019, 7.379, 1.342], [4.282, 8.715, 1.606], [8.736, 0.667, 2.132], [9.493, 2.85, 3.108], [9.093, 7.951, 8.555], [7.324, 5.073, 7.878], [0.728, 3.091, 9.11], [2.104, 5.054, 7.98], [5.434, 0.973, 7.847], [10.853, 5.486, 9.634], [5.828, 9.533, 10.054], [4.766, 7.243, 10.479], [4.686, 5.046, 8.341], [10.777, 4.837, 4.672], [8.489, 0.864, 4.753], [10.41, 2.311, 6.093], [8.693, 8.975, 3.189], [3.129, 8.641, 9.352], [4.206, 2.462, 4.268], [6.33, 6.536, 1.687], [5.575, 4.744, 3.504], [9.727, 7.932, 5.903], [8.502, 5.903, 3.549], [5.727, 8.486, 4.684], [7.254, 0.783, 9.889], [6.058, 3.818, 5.946], [7.033, 6.363, 5.684], [10.515, 4.64, 7.215], [3.465, 10.684, 0.101], [8.521, 4.092, 5.679], [7.98, 9.576, 0.581], [2.363, 8.834, 3.52], [3.618, 2.845, 6.931], [5.91, 0.133, 1.317], [0.167, 9.68, 1.935], [1.016, 10.198, 9.095], [1.713, 1.06, 4.385], [0.18, 9.911, 4.579], [3.023, 4.403, 2.839], [6.218, 3.045, 9.232]], "Si": [[9.054, 8.72, 7.118], [0.811, 2.87, 10.727], [3.983, 5.255, 3.835], [6.128, 4.597, 8.876], [0.614, 4.591, 8.467], [1.781, 8.896, 8.492], [6.682, 1.625, 8.644], [9.493, 3.74, 1.713], [8.374, 1.666, 3.31], [3.138, 7.924, 2.391], [3.961, 1.341, 7.285], [10.096, 5.705, 3.47], [10.112, 3.936, 5.85], [5.478, 6.064, 0.399], [3.359, 1.138, 4.379], [6.342, 7.825, 5.997], [7.232, 4.867, 6.266], [3.307, 3.837, 1.331], [6.784, 10.519, 0.039]], "Ti": [[9.042, 1.078, 6.409], [1.325, 10.366, 3.328]]}}, "structure_relaxed_by_dft": {"cubic_cell_side_angstrom": 10.874, "positions_angstrom": {"Al": [[5.772, 3.129, 4.373], [4.23, 9.021, 10.65], [9.932, 8.527, 4.308], [9.2, 9.896, 1.766], [7.162, 5.292, 2.616], [2.183, 0.358, 9.884], [10.299, 7.169, 9.613], [0.344, 7.823, 1.637], [4.244, 0.701, 1.427], [3.562, 4.556, 7.065]], "Ca": [[6.449, 8.812, 2.621], [2.662, 6.31, 9.895], [6.572, 7.736, 8.888], [1.18, 0.204, 6.641], [3.504, 8.044, 5.613]], "O": [[10.108, 7.659, 0.381], [3.565, 0.231, 3.016], [4.275, 4.99, 0.658], [2.02, 9.048, 6.908], [7.951, 4.205, 1.499], [6.903, 2.285, 3.425], [3.824, 6.794, 3.351], [5.169, 7.647, 7.09], [10.206, 3.012, 0.476], [1.933, 3.951, 0.436], [7.876, 1.796, 7.526], [10.789, 7.219, 3.335], [6.528, 5.488, 10.182], [3.625, 5.317, 5.42], [3.685, 0.465, 5.864], [1.359, 1.399, 0.111], [0.927, 7.568, 8.832], [2.855, 0.839, 8.329], [9.597, 10.298, 7.076], [7.431, 8.779, 6.803], [10.47, 5.0, 2.064], [3.987, 2.408, 1.258], [2.024, 7.368, 1.341], [4.287, 8.706, 1.602], [8.723, 0.64, 2.116], [9.479, 2.831, 3.099], [9.072, 7.943, 8.556], [7.312, 5.107, 7.866], [0.736, 3.088, 9.097], [2.099, 5.062, 7.978], [5.441, 0.966, 7.817], [10.825, 5.476, 9.638], [5.81, 9.527, 10.022], [4.763, 7.239, 10.47], [4.679, 5.057, 8.348], [10.776, 4.831, 4.668], [8.499, 0.829, 4.739], [10.402, 2.306, 6.073], [8.697, 8.959, 3.175], [3.115, 8.621, 9.351], [4.201, 2.467, 4.268], [6.319, 6.543, 1.696], [5.573, 4.742, 3.505], [9.722, 7.914, 5.9], [8.5, 5.905, 3.552], [5.705, 8.503, 4.671], [7.255, 0.776, 9.856], [6.048, 3.824, 5.945], [7.005, 6.376, 5.658], [10.499, 4.639, 7.212], [3.457, 10.664, 0.108], [8.51, 4.106, 5.674], [7.965, 9.549, 0.562], [2.364, 8.829, 3.515], [3.612, 2.849, 6.944], [5.908, 0.133, 1.303], [0.179, 9.661, 1.929], [1.009, 10.191, 9.081], [1.712, 1.06, 4.365], [0.184, 9.903, 4.575], [3.015, 4.397, 2.842], [6.218, 3.047, 9.208]], "Si": [[9.047, 8.707, 7.116], [0.812, 2.865, 10.714], [3.982, 5.245, 3.838], [6.128, 4.605, 8.868], [0.608, 4.593, 8.465], [1.768, 8.878, 8.49], [6.685, 1.627, 8.614], [9.478, 3.736, 1.71], [8.365, 1.639, 3.298], [3.146, 7.916, 2.39], [3.957, 1.34, 7.281], [10.094, 5.703, 3.47], [10.1, 3.933, 5.845], [5.475, 6.064, 0.407], [3.361, 1.137, 4.37], [6.323, 7.84, 5.983], [7.218, 4.885, 6.253], [3.304, 3.834, 1.332], [6.777, 10.503, 0.019]], "Ti": [[9.044, 1.068, 6.396], [1.325, 10.357, 3.323]]}}, "run_times": ["melt and quench on the learned potential PET-MAD-S 1.6 (with VASP's single points, to correct its pressure), 6 runs (96 to 101 atoms): 7,523 to 9,959 s each on 4 vCPUs (AMD EPYC).", "r²SCAN+rVV10 relaxation in VASP, 6 runs (96 to 101 atoms): 307 to 896 s each on 16 vCPUs (AMD EPYC).", "r²SCAN response to a field in VASP, 4 runs (98 to 101 atoms): 1,435 to 2,311 s each on 16 vCPUs (AMD EPYC).", "r²SCAN+rVV10 force constants in VASP, 4 runs (98 to 101 atoms): 523 to 1,004 s each on 16 vCPUs (AMD EPYC, Intel Xeon).", "r²SCAN+rVV10 elastic constants in VASP, 6 runs (96 to 101 atoms): 723 to 2,056 s each on 16 vCPUs (AMD EPYC, Intel Xeon).", "HSE06 levels in VASP, 4 runs (98 to 101 atoms): 125 to 209 s each on 16 vCPUs (AMD EPYC, Intel Xeon).", "r²SCAN optical spectrum in VASP, 4 runs (98 to 101 atoms): 570 to 869 s each on 16 vCPUs (AMD EPYC, Intel Xeon).", "r²SCAN response to a field in VASP (again, by damped steps, as the Born charges had missed their sum rule), 2 runs (98 atoms): 1,581 to 3,052 s each on 16 vCPUs (AMD EPYC)."]}